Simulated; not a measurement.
{"formula": "UMoO5", "space_group": "Pcca", "property": "altermagnetism and spin splitting", "method": {"name": "r²SCAN+U (U = 1 eV on uranium and 2.7 eV on Mo)", "program": "dft", "known_error": "Its classing of a given order agreed with a second analysis for all 137 antiferromagnets in our tests, so it is as sure as the calculated order and structure."}, "notes": ["These values belong to the calculated collinear order, which may well not be the real one, and another order would have others.", "The values leave out spin–orbit coupling.", "The remaining notes are on the crystal's structure and ground state.", "The moments on uranium are the spins alone, without the orbital moment, which opposes the spin and is usually as large or larger. The real moments on uranium, and their order, may be quite different, or they may vanish.", "The gap in r²SCAN+U may be too narrow, but a U on Mo or W can also open a gap in a crystal that is really a metal.", "r²SCAN+U can choose the wrong magnetic order, or give one to a crystal that really has none."], "caution": "The crystal's structure or ground state is in some doubt; see the notes after the results.", "values": {"is_altermagnet": false, "largest_spin_moment_within_a_sphere_μB": 0.9, "best_other_order_less_best_altermagnet_meV_per_magnetic_atom": -4.6}, "structure": {"cell": {"a": 7.376, "b": 4.138, "c": 12.831}, "sites": [["U", "4d", 0.25, 0, 0.0216], ["Mo", "4c", 0, 0.1086, 0.25], ["O", "4c", 0, 0.518, 0.25], ["O", "4d", 0.25, 0, 0.2089], ["O", "4e", 0.25, 0.5, 0.0246], ["O", "8f", 0.0418, 0.011, 0.4005]], "relaxed_in": "r²SCAN+U (U = 1 eV on uranium and 2.7 eV on Mo)", "starting_structure": "a measured one from the Crystallography Open Database"}, "ground_state": {"method": "r²SCAN+U", "program": "dft", "energy_above_hull_meV_per_atom": 0, "magnetic_order": "antiferromagnetic"}, "notes_on_the_results": {"notes": ["In the calculated order, spins are opposed in half of the Mo–U pairs at 3.49 Å and in all of the U–U pairs at 3.73 Å. The real crystal's pattern can be another.", "It isn't an altermagnet, since a translation takes one spin's atoms to the other's, which makes the two spins' bands the same at every k-point. Of the orders that were searched, the best altermagnet lies 4.6 meV per U or Mo atom higher. That compares the best order of each sort on the structure and k-points of the search's rougher runs, and so leaves out what each gains by relaxing.", "The remaining notes are on the crystal's structure and ground state.", "In rougher runs, whose k-points may differ, another magnetic order has nearly the lowest one's energy, and a gap in r²SCAN+U that is about 0.5 eV narrower.", "The ground state's band edges weren't searched for again with spin–orbit coupling, so its gap with that may be too wide."]}}